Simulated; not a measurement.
{"material": "amorphous SiO₂/largely crystalline HfO₂ with an oxide layer of 50% Ag and 50% Tl", "family": "dipole layers between amorphous silica and largely crystalline hafnia", "design": {"dopant": "Ag", "codopant": "Tl", "share": 50}, "added_cations_1e14_per_cm2": {"Ag": 3.63, "Tl": 3.63}, "method": "Learned potentials made this structure. NEP89 quenched the two films, and PET-MAD relaxed them, and then, with every mass set to 25 u, melted the middle of the stack at 5000 K, held it at 3200 K for 4.5 ps, cooled it to 1400 K in 9 ps and then to 100 K, and relaxed it. r²SCAN at 500 eV (PAW, Γ point, dipole correction) then relaxed it for up to 12 steps, towards 0.12 eV/Å. Atoms tagged 0 stayed where the potentials put them, and those tagged 2 moved as one body. The undoped stacks' and crystalline oxides' values were calculated beforehand in the DFT code, with the same PAW files. A threshold shift is the vacuum step of a blank, which is the same stack with a layer of HfO₂, less this stack's.", "check_against_measurements": "This method missed its check: for six elements, differences between mean shifts were 0.32 V off, where 0.25 was allowed and predicting no change gives 0.44. That supports a large change's direction, and not its size. The other quantities are unchecked. No measured shift was compared for Ag. No measured shift was compared for Tl.", "limits": "There is no silicon channel, gate metal or fixed charge, and the layer was put at the interface by hand. The potentials have no explicit long-range electrostatics. PET-MAD's energies favour large dipoles more than r²SCAN's do, so it probably exaggerates differences between layers. The slab's free faces can set its gap. The melt's height is fixed by an assumed volume for each oxide, which the added thickness mostly repeats.", "note": "This is one small glass. Its step scatters from glass to glass by 0.6 to 1.2 V, depending on the layer, so only the mean of many is a prediction. A state's shares are as the DFT code divides it among the atoms, and another division would give other shares.", "zero_of_the_shifts": "The blank only adds HfO₂ to HfO₂, which should shift nothing, yet its vacuum step lies 0.26 ± 0.05 V from that of the stack with no layer, for an unknown cause. So the zero of these shifts is unsure by about that much, and those from the blank were mostly more negative than the measured ones.", "threshold_shift_of_all_cells_V": {"mean": -0.949, "standard_error": 0.081, "cells": 123, "mean_from_the_stack_with_no_layer": -0.672}, "r2SCAN": {"vacuum_step_hafnia_less_silica_eV": -0.505, "slab_gap_eV": 2.191, "highest_filled_state_shares": {"O": 0.5, "Si": 0.01, "Hf": 0.01, "Ag": 0.24, "Tl": 0.23}, "lowest_empty_state_shares": {"O": 0.35, "Si": 0.04, "Hf": 0.03, "Ag": 0.42, "Tl": 0.16}, "threshold_shift_V": -0.89, "largest_force_left_eV_per_angstrom": 0.096, "dopants": {"Ag": {"effective_coordination_number": 2.45, "oxygen_bond_angstrom": 2.238, "share_of_its_oxygens_on_Si": 0.5, "share_of_its_oxygens_on_Hf": 0.5}, "Tl": {"effective_coordination_number": 2.93, "oxygen_bond_angstrom": 2.549, "share_of_its_oxygens_on_Si": 0.4, "share_of_its_oxygens_on_Hf": 0.6}}, "Si_O_Si_bridges": 46, "oxygens_on_one_Si": 4, "O_O_bonds": 0}, "structure_from_the_learned_potentials": {"cell_angstrom": [10.5, 10.5, 29.0], "elements": "O O Si O Si O O O O O Si Si O O O O O O O Si O O Si O O O O O Si O O O O Si O Si O Si O O Si O O O Si O O O Si O Si Si Si Si Si O O O O O O O O O Si Si Si Si O Si O Si O O O Hf O O O O O O O Hf Hf O O O O O Hf Hf O O O O O O Hf Hf O O Hf O Hf O O Hf Hf O Hf Hf O O Hf O Hf O O Hf O O O O O O Hf O Hf O O Hf O O O Hf O Hf Hf O O Hf Hf O Ag O Tl O O O Tl Ag Tl Tl Ag Ag", "tags": "111011001000011111000100110010101011101010011011010000000011000001111111212212121112222111212211112111111221122112221222212122221122111211222112111111111111", "positions_angstrom": [[4.546, 4.529, 11.334], [0.024, 4.133, 9.75], [1.917, 0.682, 9.561], [2.556, 7.418, 8.767], [0.548, 3.138, 10.973], [7.023, 3.415, 12.409], [2.048, 0.667, 7.94], [3.734, 3.728, 6.007], [1.478, 9.634, 9.885], [0.396, 8.59, 7.723], [4.088, 7.032, 8.417], [5.14, 9.681, 6.888], [4.251, 5.845, 7.33], [1.957, 3.699, 11.6], [3.329, 1.22, 10.14], [0.473, 8.368, 12.575], [0.427, 7.265, 10.149], [2.398, 6.3, 11.701], [7.866, 5.01, 7.618], [4.957, 4.532, 6.691], [5.914, 10.472, 8.089], [8.21, 0.034, 9.251], [1.022, 4.642, 8.58], [4.654, 8.32, 7.627], [6.027, 1.254, 10.297], [6.721, 8.734, 10.257], [7.579, 8.41, 7.918], [7.849, 2.363, 8.357], [8.444, 2.575, 12.321], [9.134, 9.117, 5.846], [8.516, 1.548, 13.579], [1.551, 3.405, 7.669], [6.934, 4.255, 9.987], [1.189, 8.236, 9.071], [4.566, 0.956, 12.537], [0.907, 6.98, 11.674], [4.365, 9.528, 10.699], [7.139, 3.821, 8.437], [8.315, 7.793, 13.061], [9.204, 5.132, 5.475], [6.813, 7.066, 13.109], [6.347, 9.361, 5.812], [3.873, 10.435, 6.215], [2.453, 4.967, 9.44], [4.604, 0.651, 10.988], [7.524, 7.031, 5.731], [10.375, 6.096, 12.614], [8.484, 1.851, 10.897], [2.306, 0.413, 6.357], [0.81, 1.669, 10.291], [7.704, 5.474, 6.069], [7.001, 9.549, 8.913], [0.225, 5.644, 5.862], [2.143, 3.384, 6.127], [7.676, 8.526, 6.293], [5.615, 3.677, 7.908], [6.231, 4.824, 5.663], [2.024, 1.841, 5.623], [4.814, 6.984, 9.9], [9.961, 3.242, 12.2], [0.423, 7.21, 5.406], [0.58, 5.734, 7.456], [1.295, 9.807, 5.691], [1.266, 4.502, 5.298], [0.193, 8.676, 6.131], [5.313, 8.246, 10.859], [9.847, 7.423, 13.467], [7.545, 1.431, 9.687], [10.205, 7.546, 15.017], [6.228, 4.497, 11.419], [6.812, 5.862, 12.024], [2.939, 4.867, 11.007], [9.136, 6.88, 21.868], [2.29, 0.17, 18.011], [7.387, 9.632, 23.641], [5.64, 8.344, 23.261], [5.752, 7.954, 17.936], [2.141, 4.36, 21.678], [7.402, 8.211, 19.836], [3.891, 1.95, 23.7], [9.077, 2.659, 17.943], [0.345, 1.137, 16.178], [1.993, 7.958, 17.992], [9.143, 3.101, 23.266], [0.388, 0.516, 22.167], [5.645, 4.352, 21.681], [0.392, 1.95, 23.695], [7.372, 5.511, 20.008], [0.397, 0.239, 19.906], [7.39, 2.984, 19.837], [9.138, 8.344, 23.26], [9.136, 9.35, 19.552], [3.884, 9.634, 23.636], [7.388, 7.192, 23.688], [3.906, 0.243, 20.051], [5.698, 5.468, 17.984], [3.909, 5.488, 19.934], [9.141, 7.941, 17.972], [7.388, 5.761, 22.161], [7.374, 1.515, 18.456], [7.38, 0.256, 20.045], [2.057, 5.471, 18.05], [5.645, 9.324, 19.528], [0.396, 2.994, 19.675], [2.126, 9.333, 19.529], [3.886, 7.194, 23.687], [3.889, 4.389, 23.633], [2.157, 4.094, 19.515], [0.418, 1.479, 18.199], [0.384, 9.635, 23.632], [3.887, 5.763, 22.161], [7.412, 6.76, 18.412], [3.799, 6.91, 16.144], [7.393, 1.948, 23.702], [3.889, 0.516, 22.173], [0.39, 4.391, 23.629], [3.856, 6.769, 18.166], [5.642, 9.602, 21.683], [2.139, 6.882, 21.863], [5.643, 3.098, 23.268], [2.142, 1.63, 21.879], [2.235, 2.65, 17.984], [5.638, 6.876, 21.871], [0.354, 8.201, 19.874], [2.136, 9.606, 21.678], [9.141, 4.355, 21.678], [2.142, 3.102, 23.264], [5.642, 1.627, 21.886], [3.928, 1.519, 18.481], [3.912, 2.968, 19.871], [9.139, 1.631, 21.882], [7.39, 0.513, 22.174], [0.369, 5.495, 20.034], [9.132, 5.463, 18.051], [6.476, 6.73, 14.62], [2.138, 8.346, 23.257], [3.889, 8.238, 19.646], [5.628, 4.139, 19.526], [0.388, 5.765, 22.156], [7.393, 4.388, 23.636], [9.133, 9.606, 21.681], [9.154, 4.069, 19.519], [0.356, 6.751, 18.452], [0.389, 7.195, 23.683], [9.816, 10.356, 12.989], [5.616, 7.992, 12.437], [2.224, 10.435, 15.377], [5.645, 0.219, 18.064], [5.639, 2.682, 17.998], [8.998, 0.169, 18.032], [5.038, 4.871, 15.34], [9.856, 9.592, 15.963], [5.304, 8.772, 15.495], [10.012, 3.241, 15.307], [6.403, 0.817, 13.538], [1.815, 7.236, 15.473]]}, "structure_after_r2SCAN": {"cell_angstrom": [10.5, 10.5, 29.0], "elements": "O O Si O Si O O O O O Si Si O O O O O O O Si O O Si O O O O O Si O O O O Si O Si O Si O O Si O O O Si O O O Si O Si Si Si Si Si O O O O O O O O O Si Si Si Si O Si O Si O O O Hf O O O O O O O Hf Hf O O O O O Hf Hf O O O O O O Hf Hf O O Hf O Hf O O Hf Hf O Hf Hf O O Hf O Hf O O Hf O O O O O O Hf O Hf O O Hf O O O Hf O Hf Hf O O Hf Hf O Ag O Tl O O O Tl Ag Tl Tl Ag Ag", "tags": "111011001000011111000100110010101011101010011011010000000011000001111111212212121112222111212211112111111221122112221222212122221122111211222112111111111111", "positions_angstrom": [[4.498, 4.509, 11.311], [0.006, 4.127, 9.733], [1.9, 0.681, 9.557], [2.556, 7.418, 8.767], [0.507, 3.12, 10.957], [6.979, 3.392, 12.385], [2.048, 0.667, 7.94], [3.734, 3.728, 6.007], [1.475, 9.631, 9.885], [0.396, 8.59, 7.723], [4.088, 7.032, 8.417], [5.14, 9.681, 6.888], [4.251, 5.845, 7.33], [1.919, 3.669, 11.585], [3.306, 1.237, 10.127], [0.383, 8.308, 12.548], [0.402, 7.252, 10.111], [2.322, 6.263, 11.71], [7.866, 5.01, 7.618], [4.957, 4.532, 6.691], [5.914, 10.472, 8.089], [8.207, 0.033, 9.244], [1.022, 4.642, 8.58], [4.654, 8.32, 7.627], [6.003, 1.258, 10.259], [6.705, 8.741, 10.258], [7.579, 8.41, 7.918], [7.849, 2.363, 8.357], [8.4, 2.557, 12.309], [9.134, 9.117, 5.846], [8.444, 1.52, 13.548], [1.551, 3.405, 7.669], [6.91, 4.262, 9.98], [1.189, 8.236, 9.071], [4.551, 0.953, 12.502], [0.828, 6.936, 11.642], [4.349, 9.541, 10.64], [7.139, 3.821, 8.437], [8.197, 7.795, 12.961], [9.204, 5.132, 5.475], [6.715, 7.056, 13.091], [6.347, 9.361, 5.812], [3.873, 10.435, 6.215], [2.434, 4.97, 9.439], [4.587, 0.659, 10.956], [7.524, 7.031, 5.731], [10.232, 6.05, 12.498], [8.453, 1.847, 10.883], [2.306, 0.413, 6.357], [0.777, 1.656, 10.269], [7.704, 5.474, 6.069], [7.001, 9.549, 8.913], [0.225, 5.644, 5.862], [2.143, 3.384, 6.127], [7.676, 8.526, 6.293], [5.615, 3.677, 7.908], [6.231, 4.824, 5.663], [2.024, 1.841, 5.623], [4.811, 6.98, 9.89], [9.922, 3.216, 12.182], [0.423, 7.21, 5.406], [0.58, 5.734, 7.456], [1.295, 9.807, 5.691], [1.266, 4.502, 5.298], [0.193, 8.676, 6.131], [5.285, 8.256, 10.834], [9.706, 7.365, 13.37], [7.528, 1.425, 9.674], [9.993, 7.422, 14.936], [6.182, 4.474, 11.408], [6.726, 5.84, 12.027], [2.895, 4.846, 11.01], [8.788, 6.806, 21.53], [1.933, 0.126, 17.682], [7.038, 9.559, 23.303], [5.291, 8.27, 22.923], [5.412, 7.917, 17.626], [1.793, 4.286, 21.34], [7.06, 8.143, 19.505], [3.542, 1.876, 23.362], [8.713, 2.623, 17.608], [0.001, 1.134, 15.868], [1.659, 7.912, 17.659], [8.795, 3.027, 22.928], [0.04, 0.442, 21.829], [5.296, 4.278, 21.343], [0.044, 1.876, 23.356], [7.031, 5.444, 19.657], [0.048, 0.172, 19.578], [7.036, 2.916, 19.507], [8.789, 8.271, 22.922], [8.785, 9.288, 19.225], [3.536, 9.56, 23.297], [7.04, 7.118, 23.35], [3.554, 0.184, 19.71], [5.352, 5.417, 17.657], [3.562, 5.429, 19.594], [8.794, 7.898, 17.642], [7.04, 5.687, 21.823], [7.02, 1.461, 18.121], [7.026, 0.189, 19.702], [1.723, 5.42, 17.708], [5.302, 9.276, 19.205], [0.04, 2.935, 19.333], [1.78, 9.275, 19.198], [3.537, 7.12, 23.349], [3.54, 4.316, 23.295], [1.802, 4.046, 19.177], [0.08, 1.424, 17.896], [0.036, 9.562, 23.294], [3.539, 5.689, 21.823], [7.068, 6.711, 18.066], [3.583, 6.866, 15.837], [7.044, 1.874, 23.364], [3.541, 0.442, 21.835], [0.042, 4.317, 23.291], [3.52, 6.721, 17.862], [5.294, 9.529, 21.345], [1.791, 6.809, 21.525], [5.295, 3.024, 22.93], [1.793, 1.556, 21.541], [1.886, 2.61, 17.654], [5.29, 6.803, 21.533], [0.008, 8.138, 19.531], [1.788, 9.532, 21.339], [8.792, 4.281, 21.34], [1.793, 3.028, 22.926], [5.293, 1.553, 21.548], [3.577, 1.479, 18.157], [3.562, 2.913, 19.544], [8.791, 1.557, 21.544], [7.042, 0.439, 21.836], [0.024, 5.431, 19.682], [8.792, 5.407, 17.708], [6.398, 6.742, 14.609], [1.789, 8.272, 22.919], [3.545, 8.185, 19.322], [5.282, 4.079, 19.196], [0.039, 5.691, 21.818], [7.045, 4.315, 23.298], [8.784, 9.532, 21.343], [8.796, 4.022, 19.184], [0.011, 6.703, 18.101], [0.041, 7.121, 23.345], [9.834, 10.376, 13.0], [5.523, 7.976, 12.41], [1.902, 10.468, 15.079], [5.292, 0.17, 17.731], [5.285, 2.642, 17.664], [8.658, 0.125, 17.716], [4.814, 4.857, 15.11], [9.609, 9.534, 15.756], [5.058, 8.802, 15.278], [9.663, 3.392, 15.286], [6.362, 0.71, 13.552], [1.623, 7.168, 15.19]]}, "run_times": ["melt and quench of 2 cells with the learned potential PET-MAD, 64 runs (156 atoms): 1,989 to 6,281 s each on 4 vCPUs (AMD EPYC, Intel Xeon).", "r²SCAN relaxation, 124 runs (156 atoms): 122 to 889 s each on 16 vCPUs (AMD EPYC, Intel Xeon).", "HSE06 single point, 4 runs (156 atoms): 450 to 810 s each on 16 vCPUs (AMD EPYC, Intel Xeon)."]}